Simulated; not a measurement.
{"formula": "Bi2Ge3S6", "space_group": "C2/m", "property": "effective masses", "method": {"name": "r²SCAN without spin–orbit coupling or phonons, as the bare bands' conductivity masses, averaged over each edge's carriers at 300 K", "program": "The DFT code and BoltzTraP2 26.3.1"}, "notes": ["A carrier's mass is the harmonic mean over directions.", "The distance to the next band is the least at one k-point, among the states within 0.1 eV of the edge.", "A density-of-states mass gives the effective density of states at 300 K, and can lie under the conductivity mass where a band isn't parabolic.", "Spin–orbit coupling on its heavy atoms can change the masses markedly.", "Coordinates of k are in the reciprocal axes of the conventional cell.", "The remaining notes are on the crystal's structure and ground state.", "The ground state's two gaps alone don't show whether spin–orbit coupling has inverted the bands.", "Without spin–orbit coupling, the gap in r²SCAN of a compound of Pb, Bi or Po can be far wider than the real one, as it is in PbTe and Bi₂Te₃.", "With spin–orbit coupling a gap in r²SCAN is usually too narrow, unless the bands are inverted, so it needn't be nearer the real one than the gap without."], "caution": "Some of these results are doubtful; see the notes after them.", "structure": {"cell": {"a": 13.635, "b": 3.889, "c": 20.091, "beta": 91.48}, "sites": [["Bi", "4i", 0.1112, 0, 0.3773], ["Bi", "4i", 0.3577, 0, 0.0502], ["Ge", "4i", 0.0734, 0, 0.1273], ["Ge", "4i", 0.2113, 0, 0.7411], ["Ge", "4i", 0.3851, 0, 0.4411], ["S", "2a", 0, 0, 0], ["S", "2c", 0, 0, 0.5], ["S", "4i", 0.1702, 0, 0.2505], ["S", "4i", 0.2244, 0, 0.6186], ["S", "4i", 0.2635, 0, 0.9087], ["S", "4i", 0.4813, 0, 0.343], ["S", "4i", 0.4697, 0, 0.1617]], "relaxed_in": "r²SCAN", "starting_structure": "a guess, made by putting other elements into another crystal's structure, and relaxing or resizing it with learned potentials"}, "values": {"electron_mass_mₑ": 0.54, "electron_masses_by_direction_mₑ": {"along b": 0.42, "at 16° from a": 0.44, "at 16° from the normal to the ab plane": 1.1}, "electron_density_of_states_mass_mₑ": 0.86, "effective_density_of_conduction_states_at_300_K_per_cm3": 2e+19, "conduction_bottom_at": "zone-boundary point k = (1, 0, 0)", "distance_to_the_next_conduction_band_eV": 0.32, "hole_mass_mₑ": 0.48, "hole_masses_by_direction_mₑ": {"along [101]": 0.31, "along b": 0.54, "at 22° from [10−1]": 0.85}, "hole_density_of_states_mass_mₑ": 0.43, "effective_density_of_valence_states_at_300_K_per_cm3": 7.1e+18, "valence_top_at": "zone-boundary point k = (1, 0, 0)", "distance_to_the_next_valence_band_eV": 0.12}, "ground_state": {"method": "r²SCAN", "program": "dft", "energy_above_hull_meV_per_atom": 99, "magnetic_order": "none"}, "notes_on_the_results": {"notes": ["Spin–orbit coupling may invert these bands, which would make these masses false."], "on_the_method": {"known_error": "Spin–orbit coupling takes much of this crystal's gap, so these masses can be far off, which our tests don't cover."}}, "run_times": {"this_property": ["r²SCAN single point with band energies, 6 runs (22 atoms, 48 k-points): from 13 s (bands at 32 k-points) to 43 s (bands at 320 k-points) on 16 vCPUs, summing to 3.4 min.", "BoltzTraP2, band interpolation and Boltzmann transport (22 atoms, 5 bands, 727 irreducible k-points): 15 s on 4 vCPUs (AMD EPYC).", "Together these used 56 vCPU-minutes."]}}